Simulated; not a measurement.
{"formula": "Zr3CoSi3", "space_group": "C2/m", "property": "plasma frequency and Fermi velocity", "method": {"name": "r²SCAN", "program": "The DFT code and BoltzTraP2 26.3.1", "known_error": "In our tests on 28 metals, its plasma frequencies missed the measured ones by 13% in the median and were mostly too high, most of all in the magnets Fe and FeSn, at 1.7 and 2.6 times the measured."}, "notes": ["BoltzTraP2 interpolated the bands from 2577 irreducible k-points. The sums over the Fermi surface are at 300 K, without spin–orbit coupling. The plasma frequency is Drude's, unscreened. All electrons are taken to have one mean free path λ, which isn't calculated. Correlations that make electrons heavier are left out.", "These are the figures of the magnetic order that is given, and can change much with that order.", "The remaining notes are on the crystal's structure and ground state.", "r²SCAN can give a metal moments that are too large, or that the real one lacks, and can choose the wrong order."], "values": {"plasma_frequency_eV": 1.62, "rms_fermi_velocity_1e5_m_per_s": 2.23, "resistivity_times_mean_free_path_1e-16_ohm_m2": 44.9, "lowest_plasma_frequency_eV": 1.51, "highest_plasma_frequency_eV": 1.71, "resistivity_times_mean_free_path_along_best_axis_1e-16_ohm_m2": 42.3, "resistivity_times_mean_free_path_along_worst_axis_1e-16_ohm_m2": 48.5}, "structure": {"cell": {"a": 9.902, "b": 3.865, "c": 12.876, "beta": 110.57}, "sites": [["Zr", "4i", 0.0231, 0, 0.3794], ["Zr", "4i", 0.1051, 0, 0.9195], ["Zr", "4i", 0.2464, 0, 0.2263], ["Co", "4i", 0.2596, 0, 0.589], ["Si", "4i", 0.365, 0, 0.4526], ["Si", "4i", 0.3858, 0, 0.9246], ["Si", "4i", 0.4587, 0, 0.7616]], "relaxed_in": "r²SCAN", "starting_structure": "a calculated one from the Alexandria database"}, "ground_state": {"method": "r²SCAN", "program": "dft", "energy_above_hull_meV_per_atom": 0, "magnetic_order": "antiferromagnetic"}, "notes_on_the_results": {"notes": ["The plasma frequency is 1.71 eV at 9° from the normal to the ab plane, 1.62 at 9° from a and 1.51 along b, with a root mean square of 1.62. On their own k-mesh, these sums have 0.33 states per eV and atom at the Fermi level.", "The resistivity times λ is 42.3 × 10⁻¹⁶ Ω m² at 9° from the normal to the ab plane, 44.3 at 9° from a and 48.5 along b, with a harmonic mean of 44.9."]}, "run_times": {"this_property": ["r²SCAN single point with band energies, 17 runs (28 atoms, 225 k-points, spin-polarised): from 66 s (bands at 60 k-points) to 2.9 min (bands at 320 k-points) on 16 vCPUs (AMD EPYC), summing to 38 min.", "BoltzTraP2, band interpolation and Boltzmann transport, 5 runs (28 atoms, 20 bands): from 4 s (60 irreducible k-points) to 42 s (2,577 irreducible k-points) on 4 vCPUs (AMD EPYC), summing to 64 s.", "Together these used 10 vCPU-hours."]}}